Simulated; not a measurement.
{"formula": "La2TeS2", "space_group": "Immm", "property": "refractive index and optical absorption", "method": {"name": "r²SCAN+rVV10 by independent particles, moved to HSE06's gap, without excitons, local fields, phonons or spin–orbit coupling", "program": "dft", "known_error": "In our tests on 54 crystals with direct gaps over 1.2 eV, it missed the refractive index measured below the gap by 3% on average, while Abbe numbers were about a quarter too high, and absorption near the edge was often only half the measured."}, "notes": ["If p, d or f levels of Te form a band edge, spin–orbit coupling mixes them, which can brighten a weak or forbidden transition, though not one that parity forbids. r²SCAN+rVV10 misplaces the f levels of La, so the transitions from or to them are unreliable.", "The onsets share the error of HSE06's gap. In our tests on 150 semiconductors to which it gave 1 to 4 eV, HSE06 missed the measured gap by 0.3 eV on average, and was up to about 1 eV too narrow in ionic ones.", "Coordinates of k are in the reciprocal axes of the conventional cell.", "The remaining notes are on the crystal's structure and ground state.", "The gap in r²SCAN+rVV10 is typically 20 to 30% too narrow, by our tests."], "caution": "Some of these results are doubtful; see the notes after them.", "values": {"refractive_index_at_long_wavelengths": 2.36, "electronic_permittivity": 5.59, "refractive_index_at_589_nm": 2.55, "refractive_index_at_589_nm_by_polarisation": {"along a": 2.7, "along b": 2.39, "along c": 2.56}, "birefringence_at_long_wavelengths": 0.213, "birefringence_at_589_nm": 0.308, "abbe_number": 8.5, "onset_of_direct_absorption_at_1_per_μm_eV": 3.12, "onset_above_band_gap_eV": 0.39, "onset_of_direct_absorption_at_10_per_μm_eV": 3.22, "direct_absorption_at_589_nm_per_μm": 0, "efficiency_of_an_ideal_solar_cell_0.5_μm_thick_by_direct_absorption_percent": 3.0}, "structure": {"cell": {"a": 4.492, "b": 5.508, "c": 14.428}, "sites": [["La", "4i", 0, 0, 0.1619], ["Te", "2b", 0, 0.5, 0.5], ["S", "4j", 0.5, 0, 0.286]], "relaxed_in": "r²SCAN+rVV10", "starting_structure": "a calculated one from the Alexandria database"}, "ground_state": {"method": "r²SCAN+rVV10", "program": "dft", "energy_above_hull_meV_per_atom": 106, "magnetic_order": "none"}, "notes_on_the_results": {"notes": ["Every transition is moved up by 0.48 eV, which makes the least direct gap 3.00 eV, as in HSE06. The band gap in HSE06 is 2.73 eV, and without phonons nothing is absorbed between the two.", "The transition across r²SCAN+rVV10's least direct gap, at the zone-boundary point k = (0, 0, 1), is weak: its Kane energy 2|p|²/m is 0.11 eV, as a mean over polarisations (0.00 along a, 0.33 along b and 0.00 along c). The first transition at that point whose mean Kane energy is 1 eV or more lies 0.12 eV higher.", "The polarisations' onsets lie close together: their spread, from where one reaches 1 per μm to where all do, is 0.07 eV.", "Up to 10 eV, the mean ε₂, smoothed by 0.1 eV, has peaks of 7.6 at 4.5 eV and 8.0 at 7.3 eV.", "Sunlight (AM1.5G) offers 3.7 mA/cm² above the band gap of 2.73 eV, of which a film 500 nm thick on a mirror, with no reflection at its front, absorbs 1.4 by direct transitions. With only the radiative loss of a perfect absorber with that gap, a film's efficiency would be 3.0%.", "Spin–orbit coupling, which is left out, narrows the least direct gap by 0.13 eV, and may move the onsets by as much.", "The remaining notes are on the crystal's structure and ground state.", "The crystal lies 106 meV per atom above another structure of this formula, one built by analogy with a form of Nd₂TeS₂, in space group P-3m1."]}, "run_times": {"this_property": ["HSE06 single point with band energies (5 atoms, 48 k-points, bands at 6 k-points): 15 s on 16 vCPUs (Intel Xeon).", "r²SCAN+rVV10 single point with independent-particle optics (5 atoms, 120 k-points, 60-point k-mesh for the optics, 80 bands, k·p interpolation between the k-points): 59 s on 4 vCPUs (Intel Xeon).", "r²SCAN+rVV10 single point with independent-particle optics (5 atoms, 120 k-points, 1 k-point for the optics, 37 empty bands): 26 s on 4 vCPUs (Intel Xeon).", "Together these used 9.7 vCPU-minutes."]}}